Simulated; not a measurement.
{"formula": "FeNb2Se6", "space_group": "C2/m", "property": "magnetic ground state among collinear orders", "method": {"name": "r²SCAN+rVV10", "program": "dft", "known_error": "On metals of V to Ni other than oxides and halides in our tests, it told rightly whether a magnet has a net moment or is an antiferromagnet in 82 of 96, made strong magnets' net moments 14% too large on average, and gave moments to 13 of 22 that have no magnetic order. Its competing phases and elements may have used any of our builds. Put on one zero, their energies agreed within 0.13 meV per atom in nine of ten, but about one magnetic run in fifty ended in another state."}, "notes": ["The moments are spins alone, and a site's is that within a sphere whose radius is about 0.4 of its atom's shortest bond.", "Plain r²SCAN's moments in the antiferromagnetic metals that we tested were about right where the measured ones are large, but 1 to 2 μB too high where those are about 2 μB or less. Plain r²SCAN also gives moments, small or large, to many metals that have no magnetic order.", "Without a U, r²SCAN+rVV10 can turn an insulating sulfide or selenide with moments into a metal, as r²SCAN did GaV₄S₈ in our tests, though most such metals had no gap in HSE06 either."], "caution": "Some of these results are doubtful; see the notes after them.", "structure": {"cell": {"a": 12.761, "b": 3.402, "c": 10.389, "beta": 118.73}, "sites": [["Fe", "2a", 0, 0, 0], ["Nb", "4i", 0.3276, 0, 0.7169], ["Se", "4i", 0.0005, 0, 0.2302], ["Se", "4i", 0.2121, 0, 0.1206], ["Se", "4i", 0.3373, 0, 0.4593]], "relaxed_in": "r²SCAN+rVV10", "starting_structure": "a calculated one from the Alexandria database"}, "values": {"magnetic_order": "antiferromagnetic", "kind_of_order_is_decided_in_this_method": false, "net_moment_μB_per_formula_unit": 0.0, "site_moments_μB": {"Fe": [2.56, -2.56]}, "list_of_orders": [{"order": "the ground state's order (spins opposed in none of the Fe–Fe pairs at 3.40 Å, all at 6.60 Å and none at 9.37 Å)", "energy_meV_per_magnetic_atom": -0.5}, {"order": "spins opposed in none of the Fe–Fe pairs at 3.40 Å, half at 6.60 Å and none at 9.37 Å", "energy_meV_per_magnetic_atom": -0.3}, {"order": "spins opposed in none of the Fe–Fe pairs at 3.40 Å, all at 6.60 Å and half at 9.37 Å", "energy_meV_per_magnetic_atom": -0.1}, {"order": "parallel spins", "energy_meV_per_magnetic_atom": 0}, {"order": "spins opposed in all of the Fe–Fe pairs at 3.40 Å, half at 6.60 Å and half at 9.37 Å", "energy_meV_per_magnetic_atom": 44}]}, "ground_state": {"method": "r²SCAN+rVV10", "program": "dft", "energy_above_hull_meV_per_atom": 39}, "notes_on_the_results": {"notes": ["By their coarse meshes of k-points, the list's energies can be several meV off.", "The magnetic order is undecided, since the lowest states are too close to rank with confidence. One of them has a net moment of 2.4 μB per formula unit, and the values are for another. Spins are parallel out to 3.40 Å, and opposed in all of the Fe–Fe pairs at 6.60 Å and in none at 6.80 Å.", "This is the lowest state found from 14 collinear starts. The list's distances and energies, per Fe, are from rougher runs with fewer k-points, on the structure relaxed from parallel spins. With the two compared states relaxed and with the full k-points, this state lies 1.1 meV per Fe below parallel spins. The list leaves out further states, from +1.6 up."]}}